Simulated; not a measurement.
{"formula": "Ba4Ag3Al", "space_group": "Pmm2", "property": "plasma frequency and Fermi velocity", "method": {"name": "r²SCAN", "program": "The DFT code and BoltzTraP2 26.3.1", "known_error": "In our tests on 28 metals, its plasma frequencies missed the measured ones by 13% in the median and were mostly too high, most of all in the magnets Fe and FeSn, at 1.7 and 2.6 times the measured."}, "notes": ["BoltzTraP2 interpolated the bands from 336 irreducible k-points. The sums over the Fermi surface are at 300 K, without spin–orbit coupling. The plasma frequency is Drude's, unscreened. All electrons are taken to have one mean free path λ, which isn't calculated. Correlations that make electrons heavier are left out."], "values": {"plasma_frequency_eV": 2.55, "rms_fermi_velocity_1e5_m_per_s": 3.76, "resistivity_times_mean_free_path_1e-16_ohm_m2": 30.4, "lowest_plasma_frequency_eV": 1.35, "highest_plasma_frequency_eV": 2.99, "resistivity_times_mean_free_path_along_best_axis_1e-16_ohm_m2": 22.1, "resistivity_times_mean_free_path_along_worst_axis_1e-16_ohm_m2": 93.0}, "structure": {"cell": {"a": 4.807, "b": 4.952, "c": 12.399}, "sites": [["Ba", "1a", 0, 0, 0], ["Ba", "1b", 0, 0.5, 0.286], ["Ba", "1c", 0.5, 0, 0.5053], ["Ba", "1d", 0.5, 0.5, 0.782], ["Ag", "1a", 0, 0, 0.7039], ["Ag", "1b", 0, 0.5, 0.579], ["Ag", "1c", 0.5, 0, 0.1912], ["Al", "1d", 0.5, 0.5, 0.0869]], "relaxed_in": "r²SCAN", "starting_structure": "a calculated one from the Alexandria database"}, "ground_state": {"method": "r²SCAN", "program": "dft", "energy_above_hull_meV_per_atom": 43, "magnetic_order": "none"}, "notes_on_the_results": {"notes": ["The plasma frequency is 2.99 eV along a, 2.95 along b and 1.35 along c, with a root mean square of 2.55. On their own k-mesh, these sums have 0.65 states per eV and atom at the Fermi level.", "The resistivity times λ is 22.1 × 10⁻¹⁶ Ω m² along a, 23.5 along b and 93.0 along c, with a harmonic mean of 30.4."]}, "run_times": {"this_property": ["r²SCAN single point with band energies (8 atoms, 168 k-points, bands at 56 k-points): 37 s on 4 vCPUs (AMD EPYC).", "r²SCAN single point with band energies, 4 runs (8 atoms, 168 k-points): from 15 s (bands at 140 k-points) to 22 s (bands at 320 k-points) on 16 vCPUs (AMD EPYC), summing to 73 s.", "BoltzTraP2, band interpolation and Boltzmann transport, 3 runs (8 atoms, 7 bands): from 4 s (56 irreducible k-points) to 6 s (336 irreducible k-points) on 4 vCPUs (AMD EPYC), summing to 15 s.", "Together these used 23 vCPU-minutes."]}}